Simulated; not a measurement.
{"formula": "NaTlPb2Cl6", "space_group": "R3", "property": "relaxed structure and formation energy", "method": {"name": "r²SCAN+rVV10", "program": "dft"}, "notes": ["A learned potential took the relaxation's first steps, and DFT finished it. No distortion of lower symmetry was looked for, except any that an order of spins or orbitals brings, so the crystal may be unstable against one.", "The values with spin–orbit coupling rest on a further run, with no atom moved. All the others leave it out. In our tests on four compounds of Pb, formation energies lay 0.12 eV per atom below measured enthalpies on average without the coupling, and 0.03 below with it.", "The hull is built from a list of measured and predicted phases of these elements, in the same method. Most of those were relaxed by a learned potential and then loosely by DFT, which in a few left the potential's cell as it was.", "Without spin–orbit coupling, which lowers free atoms of Tl, Pb, Bi and Po, the cohesive energy is too high.", "A label such as Pb1 counts that element's sites, in the structure's order.", "The formation energy is relative to bcc Na, hcp Tl, fcc Pb and Cl₂ molecules.", "Our list of phases has no other structure of this formula, so none was compared.", "Without spin–orbit coupling, the gap in r²SCAN+rVV10 of a halide of Tl or Pb is typically about 10% too narrow.", "With spin–orbit coupling a gap in r²SCAN+rVV10 is usually too narrow, so it needn't be nearer the real one than the gap without."], "structure": {"cell": {"a": 7.502, "c": 18.803}, "sites": [["Na", "3a", 0, 0, 0], ["Tl", "3a", 0, 0, 0.4798], ["Pb", "3a", 0, 0, 0.2081], ["Pb", "3a", 0, 0, 0.697], ["Cl", "9b", 0.0229, 0.3693, 0.2703], ["Cl", "9b", 0.0832, 0.7149, 0.7718]], "relaxed_in": "r²SCAN+rVV10", "before_relaxation": {"source": "a calculated one from the Alexandria database", "space_group": "R3", "cell": {"a": 7.537, "c": 19.85}, "sites": [["Na", "3a", 0, 0, 0], ["Tl", "3a", 0, 0, 0.4853], ["Pb", "3a", 0, 0, 0.2015], ["Pb", "3a", 0, 0, 0.6937], ["Cl", "9b", 0.0235, 0.354, 0.2716], ["Cl", "9b", 0.0776, 0.7148, 0.7679]]}}, "values": {"formation_energy_eV_per_atom": -1.49, "energy_above_hull_meV_per_atom": 72, "cohesive_energy_eV_per_atom": 3.25, "band_gap_eV": 3.68, "gap_is_direct": false, "least_direct_gap_eV": 3.84, "density_g_per_cm3": 4.64, "volume_Å3_per_atom": 30.55, "magnetic_order": "none", "formation_energy_with_spin_orbit_eV_per_atom": -1.41, "band_gap_with_spin_orbit_eV": 2.7, "least_direct_gap_with_spin_orbit_eV": 2.75, "dimensions_of_bonding": 3, "is_polar": true, "nearest_neighbours_Å": {"Na–Cl": 2.81, "Pb–Cl": 2.84, "Tl–Cl": 3.1}, "neighbours": {"Na": "6 Cl (3 at 2.81 and 3 at 2.87 Å) [NaCl₆ octahedron, angles 78 to 103°]", "Tl": "6 Cl (3 at 3.10 and 3 at 3.26 Å) [TlCl₆ octahedron, angles 75 to 114°]", "Pb1": "6 Cl (3 at 2.84 and 3 at 2.93 Å) [PbCl₆ octahedron, angles 79 to 105°]", "Pb2": "6 Cl at 2.88 Å [PbCl₆ octahedron, angles 79 to 98°]", "Cl1": "1 Na at 2.81 Å, 2 Pb at 2.88 and 2.93 Å and 1 Tl at 3.26 Å", "Cl2": "2 Pb at 2.84 and 2.88 Å, 1 Na at 2.87 Å and 1 Tl at 3.10 Å"}, "shortest_distances_of_other_pairs_Å": {"Na–Pb": 3.91}, "lowest_mixture_of_other_formulas": [{"formula": "TlPb2Cl5", "space_group": "P2_1/c", "share_of_atoms": 0.8, "formation_energy_eV_per_atom": -1.416, "structure_is_from": "the Materials Project"}, {"formula": "NaCl", "space_group": "Fm-3m", "share_of_atoms": 0.2, "formation_energy_eV_per_atom": -2.147, "structure_is_from": "the Materials Project"}], "energy_above_that_mixture_meV_per_atom": 72}, "notes_on_the_results": {"notes": ["Through its 6 Cl, Na shares a face with 1 Pb, edges with 3 Pb, and corners with 6 Tl and 3 Pb. Through its 6 Cl, Tl shares a face with 1 Pb, edges with 3 Pb, and corners with 6 Na and 3 Pb. Through its 6 Cl, Pb1 shares a face with 1 Na, edges with 3 Tl, and corners with 3 Na and 6 Pb (Pb–Cl–Pb 128 to 146°). Through its 6 Cl, Pb2 shares a face with 1 Tl, edges with 3 Na, and corners with 3 Tl and 6 Pb (Pb–Cl–Pb 128 to 146°).", "No moments survive from a start with parallel spins.", "The band gap is indirect, from Γ to a point near k = (0.13, 0.2, 0.58). The least direct gap lies at a point near k = (0.09, 0.03, 0.23). Here k is in the reciprocal axes of the conventional cell."], "on_the_method": {"known_error": "On compounds with a large volume per atom in our tests, it missed measured formation enthalpies by 0.06 eV per atom and volumes by 1.7% on average. Its competing phases and elements may have used any of our builds. Put on one zero, their energies agreed within 0.13 meV per atom in nine of ten, but about one magnetic run in fifty ended in another state."}}, "run_times": {"relaxation_and_ground_state": ["The learned potential PET-MAD, first guess at the structure, which DFT may not use (10 atoms): 12 s on 4 vCPUs (AMD EPYC).", "r²SCAN+rVV10 single point, 2 runs (10 atoms, 3×3×3 k-mesh): 8 s and 16 s (spin-polarised) on 4 vCPUs (Intel Xeon).", "r²SCAN+rVV10 relaxation (10 atoms, 3×3×3 k-mesh, 9 steps): 34 s on 4 vCPUs (Intel Xeon).", "r²SCAN+rVV10 relaxation (10 atoms, 5×5×5 k-mesh, 2 steps): 6 s on 16 vCPUs (Intel Xeon).", "r²SCAN+rVV10 single point with band energies, 4 runs (10 atoms, 3×3×3 k-mesh): from 11 s (bands at 15 k-points) to 20 s (bands at 41 k-points) on 4 vCPUs (Intel Xeon), summing to 63 s.", "r²SCAN+rVV10+SOC single point with band energies, 2 runs (10 atoms, 3×3×3 k-mesh): 14 s (with a search for the band edges over many further k-points) and 16 s (bands at 12 k-points) on 16 vCPUs (Intel Xeon).", "Together these used 18 vCPU-minutes."]}}